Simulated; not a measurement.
{"step": "TiNCl* + H* → TiN* + HCl*", "face": "TiN(100)", "about": "Part of a network of reactions for the thermal atomic layer deposition of TiN on itself. The slab was cut from the crystal at rev-vdW-DF2's lattice (a = 4.230 Å), and is 6.4 Å thick, with its lowest 50% of atoms held and N and Ti outermost. In rev-vdW-DF2 it had the lowest surface energy of 6 endings with the film's own formula, of 6 low-index faces that aren't polar, each in its smallest cell. In rev-vdW-DF2's tests of this slab with Cl, CO and an adatom, a finer k-mesh than the energies' moved an energy of adsorption by up to 0.03 eV (1.4%), a wider cell (where the site was the same) by 0.010 eV (0.5%), and more held layers by 0.12 eV (6.2%), where the percentages are of those energies' mean size. Its low work function can bring the program's warning of density in the vacuum, but 7.5 Å more vacuum moved the energies of NH₃, NH₂ and Br by under 0.001 eV (0.1% of their binding). Vibrations are taken on a rigid slab, so by the reduced mass the stretch of a bond to one of its N, other than H's, can be a quarter or more too low.", "method": "Plane-wave PAW DFT in our DFT code. rev-vdW-DF2 made the structures and vibrations, from starts that learned potentials proposed, and r²SCAN+rVV10, optB88-vdW and RPBE are single points on those structures. optB88-vdW is close kin to rev-vdW-DF2, so their agreement shows little, and RPBE has no dispersion, so it binds large fragments too weakly. A star marks what is adsorbed. Each fragment is alone in its cell on a clean face, where a film that grows is crowded and rough. Energies are electronic, with no zero-point energy unless they say so. The slab is Ti48N48, with its lowest 48 atoms held, in a cell of 1.07 nm² by 25 Å, with a dipole correction. Its k-mesh is 2×2 shifted for structures and 3×3 for energies, which are extrapolated from a Gaussian smearing of 0.2 eV. Each energy had a search for lower electronic states. rev-vdW-DF2's also tested for a magnet, and the other methods have spin only where it found one. Wavenumbers are with the slab held still, so by the reduced mass the stretch of a bond to one of its atoms is too low, by up to about half where that atom is much the lighter. Reactants and products are each at their lowest found, and apart, from runs that aren't among those timed here. Atoms count as bonded within 1.22 times the sum of their covalent radii plus 0.1 Å, and hollows of different stacking aren't told apart.", "search": "The learned potential PET-MAD began 36 scans and 80 guesses with the bonds half made, and refined the lowest. Another learned potential climbed from 32 copies of the lowest tops. DFT tried 2 of the lowest paths, and a lower one may exist. Moves between sites and conformers are taken to be faster than the step. One calculator jumped between all these structures, which is the likely cause of any warning on its trajectory's energy.", "known_errors": ["Against 15 barriers of small molecules on Ru, Rh, Ir and NiAl, derived from measurements (three are those of functionals that match molecular beams, one of them RPBE), the mean absolute error was 0.41 eV (46% of the mean size) in rev-vdW-DF2, 0.50 (55%) in r²SCAN+rVV10, 0.35 (39%) in optB88-vdW and 0.16 (18%) in RPBE. On average rev-vdW-DF2 put the 7 from the gas 0.56 eV (77%) too low, the 5 splittings on the surface 0.29 eV (31%) too low and the 3 recombinations 0.28 eV (22%) too high. In rev-vdW-DF2, 29 differences between them of over 0.2 eV (0.87 on average) were 58% off, and 86% had the right sign. So rev-vdW-DF2 missed our pass mark (0.2 eV and 25%, with differences under 50% off and 85% right in sign). RPBE met it. Trends between faces are barely tested. No measured case had a halogen, a precursor or a large ligand, or was on Mo or a silicide.", "In all 26 whole reactions that were checked against tabulated enthalpies (of metal halides, carbonyls and RuO₄), all four methods put the way from the gaseous precursor to the film too far uphill, by a mean 1.6 to 1.9 eV a molecule (47% to 57% of the mean size). Their spread doesn't show this error, and how it's shared among the steps is unknown.", "A random 162 steps were searched again on PET-MAD alone, about three times as hard and from another seed. In rev-vdW-DF2 its top was over 0.1 eV lower (about 14% of a typical barrier) in 24, and that much higher in 11. Only 10 of the lower ones were converged saddles that lead to the products, and those were at most 0.5 eV lower.", "As a test of the program alone, VASP made r²SCAN+rVV10 single points on the same structures for 1099 steps of smaller fragments without spin. Its barriers differed from our DFT code's by a mean 0.004 eV (0.6% of their mean size), and by at most 0.03."], "outcome": "On the lowest proposed path DFT couldn't converge this step's saddle, so the barrier is only an estimate, which may be too high or too low. The top is no stationary point: DFT relaxed it with its reacting coordinates held where PET-MAD's path was highest, and with springs on any other bond within the adsorbate that was about to part. An earlier saddle, 1.56 eV lower in rev-vdW-DF2, changes how the reactants are bound, and this top is from a further search that began beyond it. ", "in_rev-vdW-DF2": {"apart": {"TiNCl*": "Ti to 1 N and 4 Ti; Cl to 1 Ti; N to 1 Ti", "H*": "H to 1 Ti", "TiN*": "Ti to 1 N and 4 Ti; N to 1 Ti"}, "at_the_top": {"bonds_to_the_slab_Å": {"Ti1–N(s)": [1.93], "Ti1–Ti(s)": [2.75, 2.98, 3.04, 3.11], "Cl2–Ti(s)": [2.82], "N3–Ti(s)": [1.89]}, "own_bonds_Å": {"Ti1–N3": 1.73, "Cl2–H4": 1.3}, "bader_charge_e": -0.31, "bader_charges_e": {"Ti1": 1.0, "Cl2": -0.35, "N3": -1.2, "H4": 0.24}, "work_function_eV": {"clean": 3.17, "with_it": 3.63}, "d_band_centre_of_the_bonded_atoms_when_clean_eV": 0.79, "largest_move_of_a_slab_atom_Å": 0.33, "wavenumbers_cm-1": "327i 135i 63 91 97 148 188 192 310 555 820 2513"}}, "notes": ["HCl* has no energy, as it relaxed to Cl* + H*."], "doubts": ["Some of these results are doubtful; see the notes after them."], "notes_on_the_results": {"doubts": ["No minimum was found for HCl on this face, so the barrier leaves out the products. With HCl as a gas they lie 2.49 eV above the reactants in rev-vdW-DF2, and 0.44 eV above this top, so freeing it takes at least that much more.", "The minimum just before the top, with the reactants side by side, lies 1.23 eV below them apart, so the barrier from there is that much higher."]}, "run_times": ["a search for a fragment's poses with the learned potential PET-MAD (99 atoms): 461 s on 16 vCPUs (AMD EPYC).", "a search for a step's saddles with the learned potential PET-MAD, 2 runs (100 atoms): 1,759 to 3,012 s each on 16 vCPUs (Intel Xeon).", "rev-vdW-DF2 search for a saddle and its ends in our DFT code, with the learned potential PET-MAD choosing the steps, 2 runs (100 atoms): 957 to 4,618 s each on 16 vCPUs (AMD EPYC, Intel Xeon).", "rev-vdW-DF2 relaxation of a slab in our DFT code (96 atoms): 72 s on 16 vCPUs (Intel Xeon).", "rev-vdW-DF2 single point on a slab in our DFT code, with a search for lower electronic states, 3 runs (96 to 100 atoms): 53 to 375 s each on 16 vCPUs (AMD EPYC, Intel Xeon).", "r²SCAN+rVV10 single point on a slab in our DFT code, with a search for lower electronic states, 2 runs (96 to 100 atoms): 141 to 424 s each on 16 vCPUs (AMD EPYC, Intel Xeon).", "optB88-vdW single point on a slab in our DFT code, with a search for lower electronic states, 2 runs (96 to 100 atoms): 53 to 57 s each on 16 vCPUs (AMD EPYC).", "RPBE single point on a slab in our DFT code, with a search for lower electronic states, 2 runs (96 to 100 atoms): 78 to 125 s each on 16 vCPUs (Intel Xeon).", "searches for saddles and their ends with a learned potential, and not DFT (100 atoms): 12 s on one shared H100.", "rev-vdW-DF2 force constants of an adsorbate by finite differences in our DFT code (100 atoms): 577 s on 16 vCPUs (Intel Xeon)."]}